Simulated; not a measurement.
{"formula": "V2NiGa", "space_group": "P4/mmm", "property": "magnetic ground state among collinear orders", "method": {"name": "r²SCAN", "program": "dft", "known_error": "On metals of V to Ni other than oxides and halides in our tests, it told rightly whether a magnet has a net moment or is an antiferromagnet in 82 of 96, made strong magnets' net moments 14% too large on average, and gave moments to 13 of 22 that have no magnetic order. Its competing phases and elements may have used any of our builds. Put on one zero, their energies agreed within 0.13 meV per atom in nine of ten, but about one magnetic run in fifty ended in another state."}, "notes": ["The moments are spins alone, and a site's is that within a sphere whose radius is about 0.4 of its atom's shortest bond.", "Plain r²SCAN's moments in the antiferromagnetic metals that we tested were about right where the measured ones are large, but 1 to 2 μB too high where those are about 2 μB or less. Plain r²SCAN also gives moments, small or large, to many metals that have no magnetic order."], "caution": "Some of these results are doubtful; see the notes after them.", "structure": {"cell": {"a": 3.545, "c": 4.069}, "sites": [["V", "2e", 0, 0.5, 0.5], ["Ni", "1a", 0, 0, 0], ["Ga", "1c", 0.5, 0.5, 0]], "relaxed_in": "r²SCAN", "starting_structure": "a calculated one from the Alexandria database"}, "values": {"magnetic_order": "antiferromagnetic", "kind_of_order_is_decided_in_this_method": true, "net_moment_μB_per_formula_unit": 0.0, "site_moments_μB": {"V": [1.03, -1.03]}, "list_of_orders": [{"order": "the ground state's order (spins opposed in all of the V–V pairs at 2.49 Å and all at 4.05 Å)", "energy_meV_per_magnetic_atom": -38}, {"order": "spins opposed in all of the V–V pairs at 2.49 Å and none at 4.05 Å", "energy_meV_per_magnetic_atom": -32}, {"order": "no moments", "energy_meV_per_magnetic_atom": 0}]}, "ground_state": {"method": "r²SCAN", "program": "dft", "energy_above_hull_meV_per_atom": 12}, "notes_on_the_results": {"notes": ["By their coarse meshes of k-points, the list's energies can be several meV off.", "Another structure of this formula, one from Alexandria in space group Immm, lies 11 meV per atom below the crystal.", "Spins are opposed in all of the V–V pairs at 2.51 Å and in none at 3.54 Å.", "This is the lowest state found from eight collinear starts. The list's distances and energies, per V, are from rougher runs with fewer k-points, on the structure relaxed from parallel spins. With the two compared states relaxed and with the full k-points, this state lies 42 meV per V below the state without moments."]}}